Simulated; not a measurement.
{"formula": "Ca2CuO3", "space_group": "Immm", "property": "the elastic constants, and the bulk, shear and Young's moduli", "method": {"name": "small strains, starting from the crystal as relaxed in PBE", "program": "our DFT code", "run_in": "PBE", "as_run": ["Our DFT code strained the relaxed crystal, in PBE."], "by_quantity": ["bulk modulus: PBE, Hill's mean"], "in_general": "The cell is strained slightly along each independent direction, its atoms are relaxed, and the elastic constants are read from the stresses, in the ground state's own method and magnetic order. The moduli are Hill's means for a dense polycrystal at 0 K. They say how a perfect crystal gives at first, and nothing of when it yields or breaks. Our DFT code, VASP or ABINIT gives the forces and stresses, and our own scripts fit the constants to them. Outside our DFT code they also relax the atoms, and they correct VASP's stress for its cutoff."}, "notes": ["Our DFT code strained the relaxed crystal, in PBE."], "values": {"bulk_modulus_in_GPa": 111, "shear_modulus_in_GPa": 61, "Young's_modulus_in_GPa": 154}, "structure": {"cell": {"a": 3.29, "b": 3.828, "c": 12.178}, "sites": [["Ca", "4i", 0, 0, 0.3507], ["Cu", "2a", 0, 0, 0], ["O", "2d", 0.5, 0, 0.5], ["O", "4i", 0, 0, 0.1607]], "relaxed_in": "PBE", "starting_structure": "a measured one from the Crystallography Open Database"}, "notes_on_the_results": {"notes": ["Elastic constants in GPa (atoms relaxed under strains of about 1%, x along a and y in the plane of a and b, averaged over magnetic domains): C₁₁ = 173, C₁₂ = 29.7, C₁₃ = 45.9, C₂₂ = 241, C₂₃ = 114, C₃₃ = 245, C₄₄ = 99.5, C₅₅ = 42.7, C₆₆ = 32.9.", "A polycrystal, by Hill's mean: bulk modulus 111 GPa, shear modulus 60.5 GPa, Young's modulus 154 GPa, Poisson's ratio 0.27."]}, "run_times": {"this_calculation": ["Our DFT code, PBE relaxation in a fixed cell for the elastic constants, 9 runs (12 atoms, 12×12×12 k-mesh, spin-polarised): from 58 s to 4.0 min (both of those: 4 steps) on 16 vCPUs, summing to 21 min."]}}